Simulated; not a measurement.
{"formula": "Ag3GeF7", "space_group": "Cm", "property": "effective masses", "method": {"name": "r²SCAN without spin–orbit coupling or phonons, as the bare bands' conductivity masses, averaged over each edge's carriers at 300 K", "program": "The DFT code and BoltzTraP2 26.3.1"}, "notes": ["A carrier's mass is the harmonic mean over directions.", "The distance to the next band is the least at one k-point, among the states within 0.1 eV of the edge.", "Coordinates of k are in the reciprocal axes of the conventional cell.", "The remaining notes are on the crystal's structure and ground state.", "r²SCAN puts Cu's and Ag's filled d levels too high, so such a compound's gap is typically 1 to 2 eV too narrow, and can close."], "caution": "Some of these results are doubtful; see the notes after them.", "structure": {"cell": {"a": 7.933, "b": 7.545, "c": 5.74, "beta": 116.8}, "sites": [["Ag", "2a", 0, 0, 0], ["Ag", "4b", 0.0199, 0.2334, 0.4023], ["Ge", "2a", 0.5078, 0, 0.9138], ["F", "2a", -0.0115, 0, 0.6073], ["F", "2a", 0.3855, 0, 0.1173], ["F", "2a", 0.6434, 0, 0.7306], ["F", "4b", 0.1632, 0.3291, 0.1262], ["F", "4b", 0.359, 0.1709, 0.7092]], "relaxed_in": "r²SCAN", "starting_structure": "a calculated one from the Alexandria database"}, "values": {"electron_mass_mₑ": 0.59, "electron_masses_by_direction_mₑ": {"at 15° from [101]": 0.64, "across that direction": 0.57}, "electron_density_of_states_mass_mₑ": 0.59, "effective_density_of_conduction_states_at_300_K_per_cm3": 1.1e+19, "conduction_bottom_at": "Γ", "distance_to_the_next_conduction_band_eV": 4.02, "hole_mass_mₑ": 5.0, "hole_masses_by_direction_mₑ": {"at 3° from c": 2.3, "along b": 8.3, "at 3° from the normal to the bc plane": 21}, "hole_density_of_states_mass_mₑ": 6.2, "effective_density_of_valence_states_at_300_K_per_cm3": 3.9e+20, "valence_top_at": "zone-boundary point k = (1, 0, −0.5)", "distance_to_the_next_valence_band_eV": 0.21}, "ground_state": {"method": "r²SCAN", "program": "dft", "energy_above_hull_meV_per_atom": 26, "magnetic_order": "none"}, "notes_on_the_results": {"notes": ["The gap of these bands, 1.23 eV, is well under HSE06's with spin–orbit coupling, 2.51, so their edges may be other states than the real ones, or have other shapes.", "The remaining notes are on the crystal's structure and ground state.", "The crystal's relaxation moved far from the starting structure."], "on_the_method": {"known_error": "We have no test on bands as narrow as its holes', whose masses depend strongly on the functional, and whose real carriers often hop as small polarons."}}, "run_times": {"this_property": ["r²SCAN single point with band energies (11 atoms, 60 k-points, bands at 97 k-points): 22 s on 4 vCPUs (AMD EPYC).", "r²SCAN single point with band energies, 4 runs (11 atoms, 60 k-points): from 11 s (bands at 146 k-points) to 21 s (bands at 296 k-points) on 16 vCPUs (AMD EPYC), summing to 61 s.", "BoltzTraP2, band interpolation and Boltzmann transport (11 atoms, 3 bands, 499 irreducible k-points): 5 s on 4 vCPUs (Intel Xeon).", "Together these used 18 vCPU-minutes."]}}